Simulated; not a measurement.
{"formula": "TlPaCl5", "space_group": "C2/c", "property": "Bader charges", "method": {"name": "r²SCAN+rVV10, with Bader's analysis of the density", "program": "our DFT code", "known_error": "In our tests on over 100 crystals, our DFT code's and VASP's mean charges of an element differed by 0.01 e in the median, and by about 0.3 e at most, in perchlorates, where our DFT code's match a calculation with all the electrons."}, "notes": ["Sites are numbered by element in the order of the structure's list, and are given only where an element's atoms differ by 0.05 e or more.", "A Bader charge is not an oxidation state: in a salt it's usually smaller, and in an alloy it also counts how the atoms share the space.", "Our own script averages the atoms' charges, and gives any maximum of the density on a bond between two like atoms of a non-metal or metalloid to those atoms.", "The values leave out spin–orbit coupling.", "The remaining notes are on the crystal's structure and ground state.", "Few compounds of Pa have been made, so a missing competing phase is likelier than usual.", "A partly filled 5f shell has several states in r²SCAN, and a calculation can end in one that is up to 0.1 eV per atom above the lowest, with another gap and another ranking of the magnetic orders.", "r²SCAN puts the filled 5f levels of protactinium too high and the empty ones too low, so the real gap may be much wider than r²SCAN's, as it was by 1.5 to 2 eV in our tests of three dioxides.", "With spin–orbit coupling a gap in r²SCAN+rVV10 is usually too narrow, so it needn't be nearer the real one than the gap without.", "r²SCAN+rVV10 can choose the wrong magnetic order, or give one to a crystal that really has none."], "caution": "The crystal's structure or ground state is in some doubt; see the notes after the results.", "structure": {"cell": {"a": 11.471, "b": 7.34, "c": 11.065, "beta": 114.12}, "sites": [["Tl", "4e", 0, 0.5026, 0.25], ["Pa", "4a", 0, 0, 0], ["Cl", "4e", 0, 0.0391, 0.25], ["Cl", "8f", 0.1167, 0.3141, 1.0368], ["Cl", "8f", 0.2118, 0.1728, 0.6241]], "relaxed_in": "r²SCAN+rVV10", "starting_structure": "a calculated one from the Alexandria database"}, "values": {"mean_charges_e": {"Tl": 0.8, "Pa": 2.48, "Cl": -0.66}, "charges_of_unlike_sites_e": {"Cl1": -0.69, "Cl2": -0.65, "Cl3": -0.64}, "mean_basin_volumes_Å3": {"Tl": 32.4, "Pa": 19.9, "Cl": 32.1}}, "ground_state": {"method": "r²SCAN+rVV10", "program": "our DFT code", "energy_above_hull_meV_per_atom": 59, "magnetic_order": "antiferromagnetic", "kind_of_order_is_decided_in_this_method": false}, "notes_on_the_results": {"notes": ["The remaining notes are on the crystal's structure and ground state.", "The crystal's relaxation moved far from the starting structure.", "The ground state's moments on protactinium are the spins alone, without the orbital moments that spin–orbit coupling brings. The real moments on protactinium, and their order, may be quite different, or they may vanish.", "The magnetic order is undecided, since the lowest states are too close to rank with confidence.", "The gap depends on the order: in r²SCAN+rVV10 and on the same k-points, another state, with a net moment of 1.0 μB per formula unit, has a gap that is 0.13 eV narrower."]}, "run_times": {"this_property": ["Our DFT code, r²SCAN+rVV10 single point with Bader charges (14 atoms, 96 k-points, spin-polarised): 2.3 min on 16 vCPUs (Intel Xeon)."]}}